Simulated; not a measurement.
{"material": "amorphous Ni₅₃Fe₁₇Co₁₆B₁₄", "nominal_atomic_percent": {"B": 14.0, "Co": 16.0, "Fe": 17.0, "Ni": 53.0}, "how_its_cells_were_made": "The learned potential PET-OMat-S 1.0 cooled 4 melts of about 100 atoms (starting temperature 2700 to 3000 K) at 74 to 81 K/ps, with its pressure corrected to DFT's, to 45% of their starting temperature, and then to 300 K in a few ps. VASP, in r²SCAN at one k-point, with collinear spin from a ferromagnetic start, then relaxed each glass's atoms and volume at 0 K. So fast a quench leaves more disorder than a real glass has, and the composition may really crystallise or unmix.", "cell": "Number 2 of 4. One cell's values scatter about the glass's.", "atoms_in_the_cell": {"B": 14, "Co": 16, "Fe": 17, "Ni": 53}, "structure": {"method": "A learned potential's quench, relaxed in r²SCAN by VASP.", "cubic_cell_side_angstrom": 10.09, "positions_angstrom": {"B": [[5.14, 5.31, 6.87], [0.7, 6.32, 5.68], [1.73, 0.87, 3.37], [8.18, 6.99, 7.52], [8.33, 1.94, 8.77], [8.46, 9.94, 3.27], [0.09, 3.48, 4.47], [9.96, 4.61, 9.21], [8.74, 2.63, 1.97], [6.04, 9.58, 8.47], [5.4, 3.28, 9.97], [9.65, 6.65, 1.91], [5.45, 8.49, 7.19], [5.58, 0.85, 1.97]], "Co": [[7.07, 8.72, 4.79], [5.34, 0.26, 0.12], [1.81, 1.95, 9.25], [4.07, 5.5, 8.76], [1.41, 5.79, 2.04], [4.07, 3.59, 4.34], [3.64, 0.89, 5.34], [9.7, 1.53, 3.61], [9.76, 2.56, 0.19], [3.38, 6.86, 2.78], [1.49, 8.17, 1.36], [6.09, 4.27, 5.47], [6.53, 6.78, 6.17], [5.41, 10.04, 3.75], [5.37, 5.26, 2.69], [4.7, 8.47, 5.2]], "Fe": [[5.36, 2.99, 2.21], [3.77, 2.01, 0.61], [7.8, 0.91, 5.17], [2.12, 5.07, 4.18], [0.86, 7.47, 3.75], [8.11, 4.87, 6.58], [6.05, 1.7, 8.5], [1.66, 4.01, 0.43], [1.38, 0.21, 5.3], [6.16, 6.53, 8.49], [2.15, 6.6, 7.76], [4.35, 8.9, 1.7], [4.62, 6.01, 4.75], [2.85, 9.12, 3.69], [3.07, 9.11, 6.85], [7.31, 5.89, 4.11], [5.7, 0.36, 6.42]], "Ni": [[7.85, 0.12, 9.45], [1.85, 2.55, 4.42], [9.67, 5.42, 3.96], [8.65, 7.88, 3.22], [6.74, 8.23, 9.98], [4.7, 2.61, 6.63], [10.0, 2.0, 5.86], [5.81, 2.1, 4.64], [6.98, 9.36, 1.99], [7.51, 6.52, 1.7], [2.91, 6.73, 0.26], [1.44, 1.56, 1.56], [8.9, 7.11, 5.64], [4.37, 8.41, 9.02], [1.2, 0.33, 7.69], [9.4, 9.37, 5.02], [5.16, 6.76, 0.84], [5.77, 7.58, 3.12], [3.77, 3.2, 8.71], [0.44, 9.6, 2.76], [2.56, 7.16, 5.29], [9.08, 8.29, 0.83], [9.42, 8.37, 8.51], [9.93, 5.99, 7.6], [2.78, 3.53, 2.42], [0.34, 0.06, 9.93], [1.7, 4.39, 8.28], [3.64, 1.31, 2.91], [7.14, 2.28, 0.53], [2.27, 2.36, 6.85], [9.2, 4.87, 1.0], [7.46, 8.82, 7.24], [0.59, 6.42, 9.9], [1.74, 8.45, 8.98], [8.32, 6.38, 9.42], [0.76, 8.23, 6.58], [5.99, 4.08, 8.09], [10.0, 2.88, 7.95], [7.5, 4.11, 2.48], [6.49, 4.82, 0.34], [0.34, 3.56, 2.54], [3.78, 0.76, 8.29], [0.76, 4.35, 6.06], [7.27, 1.57, 2.9], [4.24, 7.0, 6.98], [2.78, 9.97, 0.32], [8.9, 0.69, 1.44], [8.96, 0.57, 7.41], [4.06, 4.58, 0.79], [8.14, 3.92, 8.96], [8.21, 3.36, 4.61], [7.53, 2.52, 6.87], [3.28, 4.67, 6.44]]}}, "density": {"method": "The volume that VASP's r²SCAN gave after the learned potential's quench.", "known_error": "Against 31 measured amorphous metals it was 3% high on average, and its root-mean-square error in a change was 9%.", "g_per_cm3": 8.33}}